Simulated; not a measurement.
{"formula": "MgCu5Zn2", "space_group": "Immm", "property": "electric field gradients and quadrupole couplings", "method": {"name": "r²SCAN", "program": "dft", "known_error": "In our tests on 74 crystals, 83 quadrupole couplings of various elements lay typically 10% from the measured ones, and within 25% four times in five, though small ones can be far off."}, "notes": ["The gradients are for atoms at rest. Vzz is the tensor's principal value of largest size. A coupling is the size of eQVzz/h, for the isotope's tabulated quadrupole moment Q (Stone, IAEA, INDC(NDS)-0833, 2021). A site's number counts its element's sites in the structure's order."], "caution": "Some of these results are doubtful; see the notes after them.", "structure": {"cell": {"a": 2.666, "b": 7.878, "c": 9.882}, "sites": [["Mg", "2a", 0, 0, 0], ["Cu", "2d", 0.5, 0, 0.5], ["Cu", "8l", 0, 0.2287, 0.3717], ["Zn", "4j", 0.5, 0, 0.2511]], "relaxed_in": "r²SCAN", "starting_structure": "a calculated one from the Alexandria database"}, "values": {"sites": {"Mg": {"Vzz_1e21_V_per_m2": -0.6, "asymmetry": 0.79, "isotope": "25Mg", "quadrupole_coupling_size_MHz": 2.9, "highest_NQR_line_MHz": 0.794}, "Cu1": {"Vzz_1e21_V_per_m2": 1.27, "asymmetry": 0.52, "Vzz_axis": "along c (towards a neighbouring Zn)", "isotope": "63Cu", "quadrupole_coupling_size_MHz": 6.77, "highest_NQR_line_MHz": 3.53}, "Cu2": {"Vzz_1e21_V_per_m2": 1.85, "asymmetry": 0.47, "Vzz_axis": "at 55° to its shortest bond (to Zn)", "isotope": "63Cu", "quadrupole_coupling_size_MHz": 9.82, "highest_NQR_line_MHz": 5.08}, "Zn": {"Vzz_1e21_V_per_m2": 4.4, "asymmetry": 0.29, "isotope": "67Zn", "quadrupole_coupling_size_MHz": 13.0, "highest_NQR_line_MHz": 3.83}}}, "ground_state": {"method": "r²SCAN", "program": "dft", "energy_above_hull_meV_per_atom": 90, "magnetic_order": "none"}, "notes_on_the_results": {"notes": ["At Cu1, a coarser mesh of k-points changes the gradient by 7%.", "By Löwdin's projections, Cu1's d orbitals hold 9.81 electrons, and dxy + dx²−y² − (dxz + dyz)/2 − dz² is +0.01, with z along the axis of Vzz; Cu2's d orbitals hold 9.82 electrons, and dxy + dx²−y² − (dxz + dyz)/2 − dz² is 0.00, with z along the axis of Vzz. These counts move charge from anions to cations, so they compare only between sites with like neighbours, and to about 0.03 electron. A positive imbalance makes Vzz more positive, but uneven p orbitals, which aren't counted, often outweigh it.", "At Mg and Zn, a coarser mesh of k-points may change the gradient by up to a quarter, or by 0.04 × 10²¹ V/m² where it is small."]}, "run_times": {"this_property": ["r²SCAN single point with electric field gradients, 2 runs (8 atoms): 25 s (2,187 k-points) and 56 s (3,993 k-points) on 16 vCPUs (Intel Xeon).", "r²SCAN single point (8 atoms, 900 k-points): 32 s on 4 vCPUs (Intel Xeon).", "Together these used 24 vCPU-minutes."]}}